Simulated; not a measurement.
{"material": "amorphous Si₃₆Se₃₃Te₃₁", "family": "selector and phase-change alloys", "design": {"base": "Te", "second": "Si", "second_percent": 36, "third": "Se", "third_percent": 33, "fourth": null, "fourth_percent": 0}, "nominal_atomic_percent": {"Se": 33.0, "Si": 36.0, "Te": 31.0}, "method": "One cell of this glass, which learned potentials quenched from the melt and DFT then relaxed. One cell's values scatter about the glass's. The melts were cooled under a load, which was chosen to bring six trial glasses near their measured densities. So fast a quench leaves more disorder than a real glass has, and the composition may really crystallise or unmix. VASP then calculated the cells in r²SCAN+rVV10 at one k-point, without spin. A cell counts as relaxed if no force is over 0.15 eV/Å. A learned potential proposes how the ions follow a strain or a field, and directions in which it slides are pinned. That can leave one cell's modulus a fifth too high. The moduli are Voigt's averages, an upper bound. Neighbours are counted within 0.4 Å of the sum of their covalent radii but not across four-membered rings, and their means are over the atoms. The mean bond length averages each kind of bond's median. The formation energy is from the elements' crystals and molecules, whose runs had their own cutoff and k-meshes, with no correction. The electrons' responses are plain r²SCAN's. The spectrum is of independent electrons on a finer mesh, with the empty bands raised by HSE06's shift. Tauc's line is fitted where α is 100,000 to 400,000 per cm. The index is at 1550 nm, from that spectrum alone. The index leaves out the defects' absorption, below the Tauc gap or under 0.25 eV in r²SCAN. A nearly gapless cell's index can be a fifth from the others'.", "check_against_measurements": {"summary": "Against measurements on chalcogenide films and glasses, this method's mean error, and its root-mean-square error in a change, were: density 3% low and 4% (32 cases, and 1 with no value); Young's modulus 14% low and 20% (32 cases); index 7% high and 11% (18 cases); dielectric constant κ 4% high and 24% (8 cases, and 2 with no value); Tauc gap 22% low and 29% (27 cases). Over amorphous materials of all sorts, they were 1% high and 2% for 50 bond lengths, and 1% high and 13% for 53 coordination numbers. Between like materials the Tauc gap did no better than predicting no change. There were too few cases to judge dielectric constant κ. No formation energy or thermal conductivity was compared.", "properties": {"density": {"bar": "met", "least_change_taken_as_resolved": "10%"}, "Young's modulus": {"bar": "missed, with an error in a change of 20%, against a bar of 13% and 44% for predicting no change", "least_change_taken_as_resolved": "22%"}, "refractive index": {"bar": "missed, with an error in a change of 11%, against a bar of 3.5% and 22% for predicting no change", "least_change_taken_as_resolved": "13%"}, "mean bond length": {"bar": "missed, with an error in a change of 2.7% among films, against a bar of 2% and 22% for predicting no change", "least_change_taken_as_resolved": "4%"}, "mean coordination number": {"bar": "missed, with an error in a change of 13% (15% among films), against a bar of 10% and 69% for predicting no change", "least_change_taken_as_resolved": "17%"}}, "failed": {"Tauc gap, between like materials": "an error in a change of 29%, against a bar of 9% and 24% for predicting no change"}}, "atoms_in_the_cell": {"Se": 33, "Si": 36, "Te": 31}, "density_g_per_cm3": 3.851, "youngs_modulus_gpa": 18.371, "mean_coordination": 2.72, "mean_bond_length_angstrom": 2.409, "formation_energy_ev_per_atom": -0.172, "bulk_modulus_gpa": 12.539, "shear_modulus_gpa": 7.314, "failures": [], "structure_from_the_learned_potential": {"cubic_cell_side_angstrom": 14.761, "positions_angstrom": {"Se": [[9.473, 9.967, 14.612], [14.259, 9.071, 5.348], [14.237, 3.025, 8.43], [9.534, 10.412, 10.576], [2.78, 11.719, 3.525], [13.622, 14.667, 1.099], [3.275, 8.043, 5.009], [13.022, 10.754, 0.203], [12.423, 12.453, 4.086], [0.97, 5.308, 5.501], [9.371, 10.694, 3.614], [11.498, 9.92, 7.455], [9.353, 7.107, 8.63], [3.173, 1.826, 12.604], [4.546, 4.62, 5.712], [3.111, 5.426, 12.769], [12.846, 1.582, 11.334], [14.309, 5.233, 11.628], [12.873, 6.139, 7.395], [4.043, 13.123, 11.288], [5.197, 14.7, 14.573], [9.2, 13.653, 1.075], [12.067, 7.189, 0.122], [1.075, 3.079, 0.558], [12.169, 7.843, 10.602], [2.63, 3.989, 9.585], [3.451, 11.425, 14.567], [11.053, 4.251, 10.117], [1.187, 1.43, 5.682], [12.087, 0.744, 6.089], [3.093, 5.447, 2.328], [14.226, 12.637, 7.227], [5.292, 8.054, 0.247]], "Si": [[12.808, 14.286, 7.91], [13.845, 2.233, 1.197], [6.933, 0.681, 9.009], [0.916, 3.326, 4.396], [4.844, 0.289, 12.309], [11.138, 9.281, 3.18], [2.48, 7.648, 9.91], [6.91, 6.403, 0.272], [0.275, 12.353, 9.376], [11.404, 6.27, 9.175], [4.656, 13.399, 9.06], [1.734, 5.621, 10.929], [3.881, 3.687, 11.489], [0.958, 12.355, 2.292], [1.934, 10.712, 9.176], [13.231, 3.618, 10.376], [6.518, 11.46, 1.867], [6.733, 1.295, 11.277], [3.289, 10.197, 1.877], [12.382, 8.131, 6.318], [8.807, 11.41, 1.5], [2.317, 3.32, 2.515], [3.014, 5.826, 4.591], [8.89, 13.596, 13.54], [11.217, 12.017, 10.654], [13.15, 10.266, 3.76], [13.942, 0.812, 4.77], [14.094, 13.754, 3.257], [5.449, 9.315, 2.225], [10.615, 8.892, 9.3], [14.514, 10.395, 1.895], [13.947, 0.953, 9.409], [11.4, 9.262, 0.857], [5.583, 12.465, 14.704], [5.508, 8.194, 4.436], [10.034, 6.19, 0.4]], "Te": [[7.108, 12.941, 8.706], [0.897, 8.618, 8.236], [8.732, 13.834, 4.705], [8.656, 2.122, 7.889], [6.166, 12.934, 3.944], [10.948, 7.163, 4.491], [8.666, 1.273, 12.867], [4.655, 6.712, 8.911], [10.583, 13.507, 8.74], [8.423, 7.026, 2.197], [6.334, 3.788, 10.972], [3.429, 11.855, 7.514], [13.195, 3.034, 3.576], [6.569, 9.82, 6.04], [7.969, 1.677, 5.267], [4.526, 1.042, 8.313], [6.486, 5.803, 4.447], [11.245, 13.077, 12.894], [2.885, 9.725, 11.315], [3.948, 1.484, 2.995], [8.599, 6.491, 13.125], [1.233, 14.545, 10.194], [13.542, 11.139, 10.987], [6.157, 8.966, 8.705], [7.131, 11.936, 12.756], [6.357, 2.72, 2.379], [1.401, 13.454, 0.083], [1.424, 8.585, 1.405], [6.081, 4.02, 14.731], [10.216, 3.902, 1.423], [12.07, 2.947, 14.342]]}}, "structure_relaxed_by_dft": {"cubic_cell_side_angstrom": 14.836, "positions_angstrom": {"Se": [[9.403, 9.913, 14.69], [14.398, 9.183, 5.192], [14.167, 3.014, 8.398], [9.41, 10.497, 10.411], [2.727, 12.211, 2.965], [12.746, 0.426, 1.631], [3.347, 7.964, 5.025], [12.977, 10.86, 0.081], [12.587, 12.542, 4.163], [1.808, 4.879, 6.215], [9.48, 10.727, 3.555], [11.659, 10.096, 7.351], [9.396, 7.288, 8.281], [2.925, 1.79, 12.872], [5.312, 4.875, 5.795], [2.734, 5.415, 12.93], [12.637, 1.728, 11.286], [14.077, 5.459, 11.393], [13.029, 6.289, 7.288], [3.817, 13.182, 11.455], [4.976, 14.644, 14.778], [9.224, 13.683, 1.035], [12.209, 7.345, 14.656], [1.628, 1.604, 1.504], [12.064, 7.967, 10.458], [2.416, 3.919, 9.761], [3.832, 11.01, 14.362], [10.945, 4.411, 9.834], [1.203, 1.052, 6.066], [12.114, 0.709, 6.056], [3.101, 5.154, 2.593], [14.236, 12.737, 7.324], [5.371, 7.693, 0.799]], "Si": [[12.751, 14.365, 7.915], [14.235, 2.153, 1.586], [6.735, 0.775, 9.219], [1.344, 3.056, 4.944], [4.602, 0.25, 12.541], [11.271, 9.375, 3.069], [2.294, 7.654, 9.97], [7.113, 6.213, 0.362], [0.115, 12.439, 9.495], [11.413, 6.425, 8.935], [4.463, 13.53, 9.263], [1.517, 5.642, 10.977], [3.572, 3.644, 11.725], [0.803, 12.748, 1.686], [1.759, 10.793, 9.325], [13.069, 3.712, 10.256], [6.57, 11.519, 1.876], [6.476, 1.316, 11.495], [3.334, 10.39, 1.692], [12.525, 8.29, 6.215], [8.846, 11.43, 1.467], [2.682, 2.956, 3.054], [3.45, 5.706, 4.797], [8.845, 13.678, 13.586], [11.089, 12.1, 10.594], [13.291, 10.413, 3.61], [14.08, 0.759, 4.858], [14.053, 13.969, 3.087], [5.445, 9.462, 2.344], [10.593, 9.059, 9.1], [14.594, 10.64, 1.695], [13.812, 0.985, 9.452], [11.431, 9.296, 0.737], [5.566, 12.427, 14.774], [5.533, 8.569, 4.574], [10.372, 5.984, 14.688]], "Te": [[6.925, 13.12, 8.883], [0.849, 8.728, 8.212], [8.857, 13.904, 4.759], [8.56, 2.085, 8.106], [6.305, 12.863, 4.053], [11.029, 7.316, 4.443], [8.495, 1.276, 12.981], [4.483, 6.742, 9.014], [10.514, 13.475, 8.58], [9.016, 5.998, 2.009], [6.041, 3.817, 11.292], [3.297, 11.951, 7.72], [13.769, 3.171, 3.957], [6.241, 10.285, 6.258], [8.09, 1.618, 5.413], [4.32, 1.118, 8.522], [7.012, 6.52, 4.83], [11.171, 13.132, 12.85], [2.592, 9.677, 11.438], [4.672, 1.461, 3.368], [8.513, 6.589, 13.082], [0.976, 14.641, 10.377], [13.391, 11.153, 10.96], [6.107, 8.926, 8.794], [7.107, 12.032, 12.81], [6.686, 3.185, 2.677], [0.806, 13.666, 14.299], [1.418, 8.771, 1.362], [6.129, 3.89, 0.03], [11.289, 3.679, 14.083], [13.991, 3.815, 14.589]]}}, "run_times": ["melt and quench on a learned NEP in LAMMPS, and an anneal on PET-MAD-S 1.6, 6 runs (100 atoms): 916 to 1,300 s each on 4 vCPUs (AMD EPYC).", "r²SCAN+rVV10 relaxation in VASP, 6 runs (100 atoms): 611 to 2,342 s each on 16 vCPUs (AMD EPYC, Intel Xeon).", "r²SCAN response to a field in VASP, 4 runs (100 atoms): 1,673 to 2,777 s each on 16 vCPUs (AMD EPYC, Intel Xeon).", "r²SCAN+rVV10 force constants in VASP, 4 runs (100 atoms): 589 to 992 s each on 16 vCPUs (AMD EPYC, Intel Xeon).", "r²SCAN+rVV10 elastic constants in VASP, 6 runs (100 atoms): 1,105 to 2,338 s each on 16 vCPUs (AMD EPYC, Intel Xeon).", "HSE06 levels in VASP, 4 runs (100 atoms): 146 to 283 s each on 16 vCPUs (AMD EPYC).", "r²SCAN optical spectrum in VASP, 4 runs (100 atoms): 564 to 742 s each on 16 vCPUs (AMD EPYC, Intel Xeon)."]}